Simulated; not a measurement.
{"formula": "RbDyO2", "space_group": "R-3m", "property": "electric field gradients and quadrupole couplings", "method": {"name": "r²SCAN", "program": "our DFT code", "known_error": "In our tests on 74 crystals, 83 quadrupole couplings of various elements lay typically 10% from the measured ones, and within 25% four times in five, though small ones can be far off."}, "notes": ["The gradients are for atoms at rest. Vzz is the tensor's principal value of largest size. A coupling is the size of eQVzz/h, for the isotope's tabulated quadrupole moment Q (Stone, IAEA, INDC(NDS)-0833, 2021).", "Any hyperfine field from the 4f moments of Dy is left out.", "The remaining notes are on the crystal's structure and ground state.", "Dy is calculated as trivalent, with its 4f electrons held in the core, so their moment and levels are left out. Its PAW file is pslibrary's, regenerated with an added f projector that was set by agreement with VASP.", "The gap in r²SCAN is usually too narrow, but the 4f levels that are left out, above all Pr's and Tb's, can really lie inside a wide gap, and make the real one narrower still."], "values": {"sites": {"Rb": {"Vzz_1e21_V_per_m2": -12.8, "asymmetry": 0.0, "Vzz_axis": "along c", "isotope": "87Rb", "quadrupole_coupling_size_MHz": 41.4, "highest_NQR_line_MHz": 20.7}, "Dy": {"Vzz_1e21_V_per_m2": null}, "O": {"Vzz_1e21_V_per_m2": 0.22, "asymmetry": 0.0, "isotope": "17O", "quadrupole_coupling_size_MHz": 0.137, "highest_NQR_line_MHz": 0.041}}}, "structure": {"cell": {"a": 3.478, "c": 19.527}, "sites": [["Rb", "3a", 0, 0, 0], ["Dy", "3b", 0, 0, 0.5], ["O", "6c", 0, 0, 0.2253]], "relaxed_in": "r²SCAN", "starting_structure": "a measured one from the Crystallography Open Database"}, "ground_state": {"method": "r²SCAN", "program": "our DFT code", "energy_above_hull_meV_per_atom": 0, "magnetic_order_without_4f_moments": "none"}, "notes_on_the_results": {"notes": ["In 10²¹ V/m², Vzz comes out as +18.6 (asymmetry 0.00) at Dy. That isn't given as a value, since the 4f electrons are frozen as a round shell, which leaves out their own gradient."]}, "run_times": {"this_property": ["Our DFT code, r²SCAN single point with electric field gradients (4 atoms, 578 k-points): 5 s on 4 vCPUs (AMD EPYC)."]}}